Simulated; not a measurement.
{"formula": "Ta2Mo", "space_group": "Cmcm", "property": "optical response and colour of a metal", "method": {"name": "r²SCAN", "program": "dft", "known_error": "In our tests on 21 metals, its reflectance near 633 nm missed the measured one by 4 percentage points in the median, but by 19 to 28 in copper, TiN and AuAl₂, and in an earlier test by 38 in VN."}, "notes": ["The spectrum is that of independent particles, without local fields or spin–orbit coupling. The free electrons' damping isn't calculated, but taken as 0.1 eV. The transitions between bands are smeared by 0.1 eV, and their lifetimes, which would smooth peaks and dips, are left out.", "A reflectance is a flat surface's at normal incidence, and the colour is that of its mirror reflection in daylight. They and ε are means over polarisations. The film is free-standing and has that mean ε, and the sunlight is AM1.5G. The sphere is far smaller than the wavelength, and a value for a range is a mean over photon energy.", "The lowest plasmon is taken as the first energy at which ε₁ rises through zero with an ε₂ under 2, or under 5 if that zero is sharp. The strongest peak of energy loss can lie far higher. Over 8 eV ε₁ often grazes zero, so the plasmon can be many eV wide, and another zero could have counted. Its energy hasn't been tested against measurement."], "caution": "The crystal's structure or ground state is in some doubt; see the notes after the results.", "values": {"unscreened_plasma_energy_of_free_electrons_eV": 6.59, "least_unscreened_plasma_energy_over_polarisations_eV": 5.47, "polarisation_of_plasmon_and_onset": "along a", "lowest_plasmon_eV": 14.88, "interband_onset_eV": null, "reflectance_percent": {"450 nm": 51, "550 nm": 54, "633 nm": 56, "650 nm": 56}, "permittivity_at_633_nm": {"ε1": -0.99, "ε2": 22}, "interband_ε2": {"0.5 eV": 93, "0.75 eV": 45, "1 eV": 35, "1.25 eV": 23, "1.5 eV": 23, "2 eV": 21, "3 eV": 19, "5 eV": 17}, "plasmonic_quality_−ε1/ε2_at_633_nm": 0.04, "colour_CIELAB": {"L*": 79, "a*": 1, "b*": 3, "C*": 3}, "sunlight_absorbed_by_an_opaque_piece_percent": 35, "daylight_through_a_10_nm_film_percent": 21, "width_of_hyperbolic_range_eV": 0.0, "absorption_of_a_small_sphere_in_water_um2_per_um3": {"400 to 700 nm": 13, "700 to 1350 nm": 4.8}, "mean_interband_ε2_from_800_to_2500_nm": 38}, "structure": {"cell": {"a": 3.239, "b": 13.642, "c": 4.648}, "sites": [["Ta", "4c", 0, 0.0797, 0.25], ["Ta", "4c", 0, 0.7569, 0.25], ["Mo", "4c", 0, 0.416, 0.25]], "relaxed_in": "r²SCAN", "starting_structure": "a calculated one from the Alexandria database"}, "ground_state": {"method": "r²SCAN", "program": "dft", "energy_above_hull_meV_per_atom": 5, "magnetic_order": "none"}, "notes_on_the_results": {"notes": ["The free electrons' plasma energy is 6.59 eV (7.6 along a, 5.5 along b and 6.6 along c). The plasmon is given for light polarised along a, where the crystal conducts best. That polarisation's ε₁ first rises through zero at 2.48 eV, but with an ε₂ of 19 that is too damped to count as a plasmon. The lowest zero that is sharp, or has little loss, is the plasmon at 14.88 eV.", "For light polarised along a, the ε₂ of the transitions between bands is already over 1 at 0.3 eV, the lowest energy that is looked at, so no onset is given. A clear window, in which it stays under 1 just above the plasmon, is looked for only where the plasmon lies under 5 eV.", "At 633 nm, depending on the polarisation, it reflects 56% along a, 59% along b and 53% along c, a contrast of 7 points by the unrounded values.", "The absorption of a small sphere of it in water has no strong, clear peak between 0.5 and 5 eV, but rises to 31 μm² per μm³ by 5 eV. The sphere's plasmon needs ε₁ near −3.5 and a small ε₂.", "From 1.96 eV to 2.47 eV, ε₁ is negative for one polarisation and positive for another, and that is the widest of several such stretches. But to count as hyperbolic it has to be larger in size than ε₂ in both, and no such range is 0.05 eV wide. Within that stretch it comes nearest at 2.20 eV, where ε is −1.4 + 21i along a, −1.7 + 22i along b and 1.3 + 18i along c.", "The remaining notes are on the crystal's structure and ground state.", "The crystal lies 5 meV per atom above another structure of this formula, one from Alexandria in space group I4/mmm."]}, "run_times": {"this_property": ["r²SCAN single point with independent-particle optics (6 atoms, 560 k-points, 280-point k-mesh for the optics, 103 bands, k·p interpolation between the k-points): 75 s on 4 vCPUs (AMD EPYC)."]}}